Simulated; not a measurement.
{"formula": "KYbFeO3", "space_group": "Cmcm", "property": "refractive index and optical absorption", "method": {"name": "r²SCAN+U by independent particles, moved to HSE06's gap, without excitons, local fields, phonons or spin–orbit coupling", "program": "dft", "known_error": "We have no test on compounds of ytterbium, and in our tests on 54 other crystals with direct gaps over 1.2 eV, it missed the refractive index measured below the gap by 3% on average."}, "notes": ["Spin–orbit coupling, which is left out, splits a partly filled f shell, and may change the gap and this spectrum markedly.", "HSE06 can hold up moments and open a false gap in a compound that is really a metal, as many with one d electron or a mixed valence are.", "The onsets share the error of HSE06's gap. In our tests on 44 magnetic insulators of 3d metals, HSE06 missed the measured gap, mostly an edge of absorption, by 0.7 eV on average, and was usually too wide.", "Coordinates of k are in the reciprocal axes of the conventional cell.", "The remaining notes are on the crystal's structure and ground state.", "r²SCAN binds trivalent Yb too weakly, by about 0.6 eV for each Yb atom beyond its usual error, and divalent YbCl₂ by 0.4, in our tests against measurement. It also puts Yb's filled 4f levels too high, which narrows the gap of a compound of divalent Yb or closes it.", "Beside the open 4f shell of trivalent Ce, Eu or Yb, the gap in r²SCAN+U usually opens at the 4f levels, and was 4 to 8 times too narrow in our tests on five oxides.", "r²SCAN+U can choose the wrong magnetic order, or give one to a crystal that really has none."], "caution": "Some of these results are doubtful; see the notes after them.", "structure": {"cell": {"a": 3.499, "b": 12.668, "c": 8.957}, "sites": [["K", "4c", 0, 0.3091, 0.25], ["Yb", "4a", 0, 0, 0], ["Fe", "4c", 0, 0.5831, 0.25], ["O", "4c", 0, 0.9843, 0.25], ["O", "8f", 0, 0.3917, 0.5421]], "relaxed_in": "r²SCAN+U (U = 2.5 eV on Fe)", "starting_structure": "a calculated one from the Open Quantum Materials Database"}, "values": {"refractive_index_at_long_wavelengths": 1.84, "electronic_permittivity": 3.37, "refractive_index_at_589_nm": 1.95, "refractive_index_at_589_nm_by_polarisation": {"along a": 2.05, "along b": 1.79, "along c": 2.0}, "birefringence_at_long_wavelengths": 0.126, "birefringence_at_589_nm": 0.251, "abbe_number": null, "onset_of_direct_absorption_at_1_per_μm_eV": 2.41, "onset_above_band_gap_eV": 0.0, "onset_of_direct_absorption_at_10_per_μm_eV": 2.54, "direct_absorption_at_589_nm_per_μm": 0, "efficiency_of_an_ideal_solar_cell_0.5_μm_thick_by_direct_absorption_percent": 13.7}, "ground_state": {"method": "r²SCAN+U", "program": "dft", "energy_above_hull_meV_per_atom": 154, "magnetic_order": "ferrimagnetic", "kind_of_order_is_decided_in_this_method": false}, "notes_on_the_results": {"notes": ["The shift to HSE06's gap, of 1.90 eV, is probably set by d or f levels. It would then be false for the other transitions, and this spectrum far from the real one.", "Every transition is moved up by 1.90 eV, which makes the least direct gap 2.41 eV, as in HSE06. That is also its band gap.", "The transition across r²SCAN+U's least direct gap, at a point near k = (0.48, 0, 0.41), is weak: its Kane energy 2|p|²/m is 0.02 eV, as a mean over polarisations (0.06 along a, 0.00 along b and 0.00 along c). Several states lie at each end, and the Kane energy is summed over those at one end. No transition at that point up to 3.0 eV higher has a mean Kane energy of 1 eV.", "Some polarisation reaches 1 per μm at 2.41 eV, and at 2.64 eV all of them do, a spread of 0.23 eV. By axis, it is first reached at 2.41 eV along a, 2.64 eV along b and 2.42 eV along c.", "Up to 9 eV, the mean ε₂, smoothed by 0.1 eV, has peaks of 1.1 at 2.5 eV, 0.42 at 3.8 eV and 1.7 at 6.3 eV.", "The mean index doesn't rise from 656 nm to 486, where it is 1.91 and 1.89, so it has no Abbe number.", "Sunlight (AM1.5G) offers 7.4 mA/cm² above the band gap of 2.41 eV, of which a film 500 nm thick on a mirror, with no reflection at its front, absorbs 7.0. With only the radiative loss of a perfect absorber with that gap, a film's efficiency would be 13.7%. That is as uncertain as the absorption near the edge.", "The shift exceeds the gap that it corrects, so the strength of the absorption near the edge is uncertain. Where that absorption is strong, the index is uncertain too, even at long wavelengths. In a magnet one shift for all transitions is crude, and those within an ion's own shell, which colour many such crystals, are missing. r²SCAN+U misplaces the f levels of Yb, so the transitions from or to them are unreliable.", "The remaining notes are on the crystal's structure and ground state.", "The crystal's relaxation moved far from the starting structure.", "The lowest calculated mixture of competing phases rests on the fitted energy of Fe, with which that metal's compounds are usually off by 0.1 eV for each of its atoms, and seldom by over 0.3. Alloys and other metal-rich compounds of Fe are left out in r²SCAN+U, and one of them might lower the mixture.", "The magnetic order is undecided, since the lowest states are too close to rank with confidence.", "A further run with spin–orbit coupling ended with markedly other moments than the ground state's, which may or may not be the coupling's doing."]}, "run_times": {"this_property": ["HSE06 single point with band energies (12 atoms, 48 k-points, bands at 6 k-points, spin-polarised): 4.0 min on 16 vCPUs (AMD EPYC).", "r²SCAN+U single point with independent-particle optics, 2 runs (12 atoms, 240 k-points, spin-polarised): 1.7 min (1 k-point for the optics, 37 empty bands) and 9.9 min (61 empty bands, k·p interpolation between the k-points) on 16 vCPUs (Intel Xeon).", "Together these used 4.2 vCPU-hours."]}}